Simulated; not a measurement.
{"formula": "Mo2AlC", "space_group": "R3m", "property": "electron–phonon coupling and superconductivity", "method": {"name": "Harmonic phonons and their coupling to the electrons by linear response in r²SCAN, without spin–orbit coupling, and then the isotropic Eliashberg equations, with an assumed μ* of 0.13, the conventional value (arXiv:cond-mat/9604124), which we take at the phonons' root mean square energy", "program": "dft", "known_error": "In our tests on 39 superconductors it gave 0.3 to 5.5 times the measured transition temperature, and typically 1.3 times, on 20 its λ was typically 1.5 times the value inferred from experiment, and a few metals that hardly superconduct, or don't, got transitions of up to 12 K."}, "notes": ["The mesh of phonons stands for a supercell 12 Å wide. The electrons' smearing of 0.4 eV, with which the phonons were calculated, can hide a weak charge-density wave. For the sums over the Fermi surface, the phonons and their coupling were interpolated onto a much denser mesh.", "A transition temperature of zero means that none was found down to 0.1 K.", "Our own script gets the gap at 0 K, which is Δ and not 2Δ, from the isotropic transition by Mitrović's fit, the coherence length from that gap, and the penetration depth from λ and the plasma energy, as means over directions for a crystal without defects."], "caution": "Some of these results are doubtful; see the notes after them.", "values": {"electron_phonon_coupling_lambda": 0.38, "lambda_by_the_element_that_moves": {"Mo": 0.25, "Al": 0.08, "C": 0.05}, "three_lowest_branches_share_of_lambda_percent": 47, "most_strongly_coupled_share_of_the_zone_that_gives_half_of_lambda_percent": 40, "superconducting_temperature_K": 0.32, "superconducting_temperature_at_other_mu_star_K": {"0.10": 0.81, "0.16": 0}, "superconducting_temperature_anisotropic_K": 0.36, "superconducting_temperature_by_mcmillans_formula_K": 0.36, "superconducting_temperature_by_allen_and_dynes_formula_K": 0.37, "superconducting_gap_meV": 0.048, "london_penetration_depth_nm": 45, "coherence_length_nm": 1700, "sommerfeld_coefficient_with_phonon_enhancement_mJ_per_K2_per_mol_of_formula_units": 5.7, "states_of_both_spins_at_fermi_level_per_eV_per_atom": 0.44, "plasma_energy_eV": 5.1, "root_mean_square_fermi_speed_1e6_m_per_s": 0.55, "coupling_weighted_logarithmic_mean_phonon_energy_meV": 25, "coupling_weighted_root_mean_square_phonon_energy_meV": 34, "lambda_times_mean_square_phonon_energy_meV2": 450, "phonon_energy_below_which_half_of_lambda_lies_meV": 23, "highest_phonon_energy_meV": 82}, "structure": {"cell": {"a": 3.004, "c": 20.296}, "sites": [["Mo", "3a", 0, 0, 0], ["Mo", "3a", 0, 0, 0.2145], ["Al", "3a", 0, 0, 0.4394], ["C", "3a", 0, 0, 0.6071]], "relaxed_in": "r²SCAN", "starting_structure": "a calculated one from the Alexandria database"}, "ground_state": {"method": "r²SCAN", "program": "dft", "energy_above_hull_meV_per_atom": 77, "magnetic_order": "none"}, "notes_on_the_results": {"notes": ["The anisotropic transition temperature is from equations that let the gap vary over the Fermi surface, and follow the density of states away from the Fermi level. At a quarter of that temperature, the middle 90% of the states at the Fermi level have gaps of 0.035 to 0.071 meV, a spread of 71% of their mean. With a transition under 1 K, that spread is unsure, and isn't among the values.", "With an eighth of the points on the mesh for the Fermi surface, λ comes out 2% higher, and the transition within 0.1 K. The full mesh's density of states is within 3% of the converged one. The phonons' own mesh wasn't refined.", "The remaining notes are on the crystal's structure and ground state.", "Another structure of this formula, one built by analogy with a form of Mo₂GaC, in space group P6_3/mmc, lies 12 meV per atom below the crystal."]}, "run_times": {"this_property": ["r²SCAN single point (4 atoms, 256 k-points): 3 s on 4 vCPUs (Intel Xeon).", "r²SCAN relaxation (4 atoms, 784 k-points, 5 steps): 10 s on 4 vCPUs (Intel Xeon).", "r²SCAN relaxation (4 atoms, 4,624 k-points, 5 steps): 9 s on 16 vCPUs (Intel Xeon).", "r²SCAN DFPT electron–phonon coupling with its ground state, Boltzmann resistivity and Eliashberg equations (4 atoms, 864 k-points, 32-point q-mesh, 10,976-point fine k- and q-mesh): 8.5 min on 16 vCPUs (Intel Xeon).", "Together these used 2.3 vCPU-hours."]}}